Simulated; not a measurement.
{"formula": "P4ON6", "space_group": "Pc", "property": "orbital make-up of the electronic states", "method": {"name": "r²SCAN, with Löwdin's projections of the states", "program": "our DFT code", "known_error": "In our tests on 61 crystals, our DFT code and VASP agreed within 0.05 eV on a centre and 1 point on a share nine times in ten, but another choice of orbitals often changes a share by 10 to 60% of itself, and typically moves a centre by 0.1 eV, or by 0.3 for an early metal's d and 0.7 for a metal's p."}, "notes": ["Our DFT code projects the states on free atoms' orbitals, made orthogonal by Löwdin's method, and our own script averages over energy, so counts and shares are approximate.", "A shell's centre is the mean energy of the middle 80% of its filled states, over all its element's atoms, and its marks are the means around their 10% and 90% points. Its count includes its share of the bonds, so a formally empty shell has one too.", "Energies are from the valence-band top, and states are counted down to −12 eV. A shell may have gaps between its marks, so its centre is a mean and needn't be a level. Weight in a distant band can pull a mark far out, and the centre too.", "The shares of the highest filled and the lowest empty state are means over any states that are degenerate with them. Those within 0.3 eV can differ, since a flatter band nearby can outweigh that state.", "The rest of the states lies in shells that aren't named, such as most elements' outer s, or in no orbital, as between the atoms.", "The remaining notes are on the crystal's structure and ground state.", "The gap in r²SCAN is typically 20 to 30% too narrow, by our tests."], "caution": "Some of these results are doubtful; see the notes after them.", "values": {"filled_shells": {"P 3p": {"electrons_per_atom": 1.4, "centre_eV": -7.1, "lower_mark_eV": -10.4, "upper_mark_eV": -2.7}, "O 2p": {"electrons_per_atom": 4.7, "centre_eV": -5.26, "lower_mark_eV": -9.9, "upper_mark_eV": -2.2}, "N 2p": {"electrons_per_atom": 4.3, "centre_eV": -3.77, "lower_mark_eV": -9.1, "upper_mark_eV": -0.7}}, "shares_within_0.3_eV_of_the_valence_band_top_percent": {"N 2p": 92, "O 2p": 2, "P 3p": 2, "the rest": 4}, "shares_within_0.3_eV_of_the_conduction_band_bottom_percent": {"P 3p": 51, "N 2p": 8, "O 2p": 1, "the rest": 39}, "shares_of_the_highest_filled_state_percent": {"N 2p": 92, "O 2p": 3, "P 3p": 2, "the rest": 3}, "shares_of_the_lowest_empty_state_percent": {"P 3p": 57, "N 2p": 6, "O 2p": 1, "the rest": 37}}, "structure": {"cell": {"a": 15.26, "b": 6.076, "c": 9.656, "beta": 107.78}, "sites": [["P", "2a", 0, 0.0374, 0], ["P", "2a", 0.0564, 0.2589, 0.3012], ["P", "2a", 0.1808, 0.2376, 0.178], ["P", "2a", 0.2388, 0.4491, 0.4811], ["P", "2a", 0.3276, 0.0538, 0.6676], ["P", "2a", 0.3896, 0.2476, 0.9713], ["P", "2a", 0.513, 0.2455, 0.8505], ["P", "2a", 0.5687, 0.4574, 0.1512], ["P", "2a", 0.6606, 0.0473, 0.3362], ["P", "2a", 0.7216, 0.2515, 0.6378], ["P", "2a", 0.8461, 0.2542, 0.5119], ["P", "2a", 0.9074, 0.4472, 0.8154], ["O", "2a", 0.3081, 0.4158, 0.9093], ["O", "2a", 0.5995, 0.2422, 0.2463], ["O", "2a", 0.9655, 0.2432, 0.8964], ["N", "2a", 0.0631, 0.1017, 0.4323], ["N", "2a", 0.0716, 0.1433, 0.1504], ["N", "2a", 0.1629, 0.3677, 0.3241], ["N", "2a", 0.1837, 0.3911, 0.0499], ["N", "2a", 0.2536, 0.0526, 0.2316], ["N", "2a", 0.2971, 0.2619, 0.5697], ["N", "2a", 0.3849, 0.1151, 0.1027], ["N", "2a", 0.4072, 0.1352, 0.8244], ["N", "2a", 0.4934, 0.3657, 0.998], ["N", "2a", 0.5082, 0.4035, 0.7223], ["N", "2a", 0.5957, 0.0833, 0.9056], ["N", "2a", 0.6512, 0.4456, 0.6079], ["N", "2a", 0.7169, 0.0612, 0.7438], ["N", "2a", 0.7359, 0.1641, 0.478], ["N", "2a", 0.831, 0.3402, 0.6707], ["N", "2a", 0.8508, 0.4488, 0.4089], ["N", "2a", 0.917, 0.0621, 0.5415], ["N", "2a", 0.9731, 0.4199, 0.2498]], "relaxed_in": "r²SCAN", "starting_structure": "a calculated one from the Alexandria database"}, "ground_state": {"method": "r²SCAN", "program": "our DFT code", "energy_above_hull_meV_per_atom": 11, "magnetic_order": "none"}, "notes_on_the_results": {"notes": ["What a shell has below the lowest energy that is counted, as in the 2s bands of N, O and F, is left out, so its count can be short. That limit may run through a band here, so the marks and centres of P 3p may depend on it.", "The remaining notes are on the crystal's structure and ground state.", "The crystal lies 11 meV per atom above another structure of this formula, one from the Materials Project in space group Pnnm."]}, "run_times": {"this_property": ["Our DFT code, r²SCAN single point with density of states (66 atoms, 36 k-points, 216-point k-mesh for the density of states): 4.5 min on 16 vCPUs (AMD EPYC)."]}}